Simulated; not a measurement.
{"formula": "EuS", "space_group": "Fm-3m", "property": "Bader charges", "method": {"name": "r²SCAN+rVV10, with Bader's analysis of the density", "program": "our DFT code", "known_error": "In our tests on over 100 crystals, our DFT code's and VASP's mean charges of an element differed by 0.01 e in the median, and by about 0.3 e at most, in perchlorates, where our DFT code's match a calculation with all the electrons."}, "notes": ["A Bader charge is not an oxidation state: in a salt it's usually smaller, and in an alloy it also counts how the atoms share the space.", "Our own script averages the atoms' charges, and gives any maximum of the density on a bond between two like atoms of a non-metal or metalloid to those atoms.", "Electrons between the atoms, as in an electride, count as an atom's unless the density has a maximum there.", "The remaining notes are on the crystal's structure and ground state.", "r²SCAN can make the volume of a compound of divalent Eu 5% too small."], "caution": "The crystal's structure or ground state is in some doubt; see the notes after the results.", "structure": {"cell": {"a": 5.835}, "sites": [["Eu", "4a", 0, 0, 0], ["S", "4b", 0.5, 0.5, 0.5]], "relaxed_in": "r²SCAN+rVV10", "starting_structure": "a measured one from the Crystallography Open Database"}, "values": {"mean_charges_e": {"Eu": 1.47, "S": -1.47}, "mean_basin_volumes_Å3": {"Eu": 19.6, "S": 30.1}}, "ground_state": {"method": "r²SCAN+rVV10", "program": "our DFT code", "energy_above_hull_meV_per_atom": 0, "magnetic_order": "ferromagnetic"}, "notes_on_the_results": {"notes": ["The remaining notes are on the crystal's structure and ground state.", "Its volume ends 7% smaller than in the measured structure from which it began, which is beyond the usual error.", "r²SCAN puts europium's filled 4f states too high, which often closes a gap, and then makes its magnetic order unreliable. In that functional the crystal's electrons nearly fill whole bands, so the real one may well be a semiconductor.", "r²SCAN+rVV10 can choose the wrong magnetic order in a metal."]}, "run_times": {"this_property": ["Our DFT code, r²SCAN+rVV10 single point with Bader charges (2 atoms, 16×16×16 k-mesh, spin-polarised): 23 s on 4 vCPUs (AMD EPYC)."]}}